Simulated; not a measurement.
{"formula": "MgPd3", "space_group": "I4/mmm", "property": "plasma frequency and Fermi velocity", "method": {"name": "r²SCAN", "program": "The DFT code and BoltzTraP2 26.3.1", "known_error": "In our tests on 28 metals, its plasma frequencies missed the measured ones by 13% in the median and were mostly too high, most of all in the magnets Fe and FeSn, at 1.7 and 2.6 times the measured."}, "notes": ["BoltzTraP2 interpolated the bands from 387 irreducible k-points. The sums over the Fermi surface are at 300 K, without spin–orbit coupling. The plasma frequency is Drude's, unscreened. All electrons are taken to have one mean free path λ, which isn't calculated. Correlations that make electrons heavier are left out."], "values": {"plasma_frequency_eV": 4.02, "rms_fermi_velocity_1e5_m_per_s": 3.02, "resistivity_times_mean_free_path_1e-16_ohm_m2": 12.8, "lowest_plasma_frequency_eV": 2.98, "highest_plasma_frequency_eV": 4.45, "resistivity_times_mean_free_path_along_best_axis_1e-16_ohm_m2": 11.0, "resistivity_times_mean_free_path_along_worst_axis_1e-16_ohm_m2": 19.0}, "structure": {"cell": {"a": 3.931, "c": 15.734}, "sites": [["Mg", "4e", 0, 0, 0.1234], ["Pd", "4c", 0, 0.5, 0], ["Pd", "4d", 0, 0.5, 0.25], ["Pd", "4e", 0, 0, 0.3745]], "relaxed_in": "r²SCAN", "starting_structure": "a calculated one from the Materials Project"}, "ground_state": {"method": "r²SCAN", "program": "dft", "energy_above_hull_meV_per_atom": 0, "magnetic_order": "none"}, "notes_on_the_results": {"notes": ["The plasma frequency is 4.45 eV in the ab plane and 2.98 along c, with a root mean square of 4.02.", "The resistivity times λ is 11.0 × 10⁻¹⁶ Ω m² in the ab plane and 19.0 along c, with a harmonic mean of 12.8."]}, "run_times": {"this_property": ["r²SCAN single point with band energies, 2 runs (8 atoms, 400 k-points): 8 s (bands at 65 k-points) and 12 s (bands at 161 k-points) on 4 vCPUs (AMD EPYC).", "r²SCAN single point with band energies, 3 runs (8 atoms, 400 k-points): from 7 s to 9 s (both of those: bands at 320 k-points) on 16 vCPUs (AMD EPYC), summing to 23 s.", "BoltzTraP2, band interpolation and Boltzmann transport, 3 runs (8 atoms, 7 bands): from 8 s (65 irreducible k-points) to 11 s (161 irreducible k-points) on 4 vCPUs (AMD EPYC), summing to 29 s.", "Together these used 9.4 vCPU-minutes."]}}